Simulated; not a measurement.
{"material": "Mo(110) on N-ended MoN(11−20) (δ-MoN structure)", "family": "metal films on conducting carbides and nitrides", "design": {"metal": "Mo(110)", "substrate": "MoN(11-20):N"}, "interface": "Mo(110) on N-ended MoN(11−20) (δ-MoN structure)", "metal_structure": "bcc", "model": "A clean film on a clean face, at 0 K. It is strained to a common cell with at least six of its atoms to a layer, and never to a smaller one or a multiple of that, even where the two lattices match, so it usually meets the face at many different sites. The work of adhesion is the work to part them, or twice the metal's surface energy if that is less. The contact angle follows from it by the Young–Dupré equation.", "method": "r²SCAN+rVV10 with PAW at 450 eV, in the DFT code. The learned potential PET-MAD searched for the face's reconstruction and the film's placing, and DFT relaxed the lowest that it found, with the ceramic's lower half held and the film's outer layers rigid. There is no dipole correction. Each material's crystal and surface energy, and an insulator's band edges, were calculated once beforehand, and aren't among this design's timed runs.", "check_against_measurements": {"summary": "The work of adhesion was compared with published wetting, mostly read at second hand (Samsonov 1980, Xiao 1996, Nicholas 1998, Frage 2002, and others). Nearly all is of liquid drops, whose works were divided by 0.78, the median ratio of the liquids' measured tensions to the calculated surface energies. Only six pairs on these crystals were scored, too few for a verdict. Changes between Ag, Cu, Co and Ni on TiN were 0.89 J/m² off, against 1.68 for predicting none. The one change of substrate was 2.7 J/m² off, against a single doubtful angle for Co on ZrN, so the least change is supported only for a change of metal. On TiN and TiC, Ag, Cu, Co and Sn came out 0.5 to 1.2 J/m² too high. Pairs that reacted in the laboratory or were disputed were left out, though some are allowed here, such as Co on TiC. The angle was not scored, and the height is unchecked. Those six are all on the rock salt structure. Two that were found later, Cu on Mo₂C and Ag on Ti₂SnC, were missed by 0.1 and 0.2 J/m². The second was calculated to wet fully, so its value is just twice silver's surface energy. The other structures are unchecked, as are films of Sb, Bi and compounds.", "properties": {"work of adhesion": {"bar": "missed, with an error in a change of 1.30 J/m² where at most 0.45 was allowed, on 4 independent changes where 8 were needed", "least_change_taken_as_resolved": "1.5 J/m²"}}}, "warnings": ["This face's ending names its highest atoms, or an ionic crystal's highest cation, which needn't make up its whole outer plane."], "work_of_adhesion_J_per_m2": 3.59, "work_to_part_J_per_m2": 3.59, "work_to_part_before_sides_relax_J_per_m2": 4.81, "work_to_part_by_PET_MAD_J_per_m2": 3.05, "given_back_as_sides_relax_J_per_m2": {"film": 0.4, "ceramic": 0.82}, "contact_angle_degrees": 86, "metal_surface_energy_J_per_m2": 3.37, "ceramic_surface_energy_mean_of_both_faces_J_per_m2": 2.89, "first_layer_above_highest_ceramic_atom_angstrom": 1.15, "first_layer_to_nearest_ceramic_atom": {"Mo–Mo": {"least_angstrom": 2.7, "mean_angstrom": 2.86, "film_atoms": 8, "film_atoms_near_the_least": 8, "near_means_within_angstrom": 0.35}, "Mo–N": {"least_angstrom": 1.97, "mean_angstrom": 2.09, "film_atoms": 8, "film_atoms_near_the_least": 8, "near_means_within_angstrom": 0.35}}, "in_the_top_angstrom_of_a_cell_of_the_bare_face": "2 N", "area_angstrom2": 55.8, "film_principal_strains": [0.0579, -0.0562], "angle_as_laid_between_film_shortest_in_plane_bond_and_face_shortest_repeat_degrees": 0.0, "k_mesh": [5, 3, 1], "crystals": ["MoN is indexed in P63mc, with a = 5.723 Å, c = 5.630 Å, as DFT relaxed it. It started from the Crystallography Open Database's entry 1532798, which PET-MAD relaxed first."], "structure_relaxed_by_PET_MAD": {"cell_angstrom": [[0.0, -5.63, 0.0], [9.913, 0.0, 0.0], [0.0, 0.0, 27.063]], "elements": ["Mo", "Mo", "N", "N", "N", "N", "Mo", "Mo", "Mo", "N", "N", "N", "Mo", "Mo", "N", "Mo", "Mo", "Mo", "N", "N", "N", "N", "Mo", "Mo", "N", "N", "N", "Mo", "Mo", "Mo", "Mo", "N", "Mo", "Mo", "N", "N", "N", "N", "Mo", "Mo", "N", "N", "Mo", "N", "Mo", "Mo", "Mo", "N", "Mo", "Mo", "Mo", "Mo", "Mo", "Mo", "Mo", "Mo", "Mo", "Mo", "Mo", "Mo", "Mo", "Mo", "Mo", "Mo", "Mo", "Mo", "Mo", "Mo", "Mo", "Mo", "Mo", "Mo", "Mo", "Mo", "Mo", "Mo", "Mo", "Mo", "Mo", "Mo"], "positions_angstrom": [[2.407, -2.94, 12.53], [7.382, -0.082, 12.395], [5.822, -1.4, 12.577], [4.055, -4.192, 12.545], [8.046, -4.365, 13.651], [1.85, -1.32, 13.655], [2.549, 0.001, 12.381], [7.418, -2.775, 12.503], [5.074, -2.807, 11.15], [3.299, -1.544, 11.153], [6.618, -4.274, 11.138], [0.88, -4.337, 12.518], [0.002, -0.004, 11.152], [9.894, -2.784, 11.188], [9.011, -1.317, 12.54], [4.867, -5.632, 11.138], [7.357, -2.788, 9.756], [2.562, -5.621, 9.711], [0.783, -1.384, 9.766], [9.138, -4.186, 9.776], [4.118, -4.17, 9.719], [5.796, -1.362, 9.71], [7.503, -5.621, 9.601], [2.41, -2.806, 9.601], [8.261, -1.539, 8.288], [1.652, -4.354, 8.288], [6.608, -4.176, 8.288], [0.136, -2.806, 8.288], [4.957, -0.02, 8.288], [4.957, -2.835, 8.288], [9.777, -5.621, 8.288], [3.305, -1.361, 8.288], [2.448, -2.816, 6.882], [7.464, -0.001, 6.88], [5.84, -1.372, 6.889], [4.072, -4.188, 6.888], [9.051, -4.133, 6.86], [0.861, -1.318, 6.861], [2.514, -5.617, 6.649], [7.398, -2.8, 6.65], [3.426, -1.473, 5.532], [1.543, -4.289, 5.5], [5.072, -2.859, 5.676], [6.487, -4.289, 5.532], [9.75, -0.094, 5.665], [0.164, -2.909, 5.664], [4.842, -0.044, 5.676], [8.369, -1.473, 5.5], [1.188, -5.19, 14.769], [1.153, -8.116, 15.099], [3.612, -7.222, 14.856], [6.121, -6.84, 14.697], [8.713, -6.134, 14.769], [3.761, -4.443, 14.684], [6.272, -9.715, 14.86], [8.734, -8.835, 15.104], [-0.018, -4.296, 17.165], [-0.012, -7.018, 17.17], [2.486, -6.308, 17.086], [4.942, -5.658, 17.07], [7.399, -5.008, 17.091], [2.483, -9.172, 17.093], [4.943, -8.473, 17.052], [7.404, -7.771, 17.096], [1.226, -5.308, 19.34], [1.226, -8.123, 19.34], [3.704, -7.419, 19.34], [6.182, -6.715, 19.34], [8.66, -6.012, 19.34], [3.704, -4.604, 19.34], [6.182, -9.53, 19.34], [8.66, -8.826, 19.34], [-0.014, -4.252, 21.563], [-0.014, -7.067, 21.563], [2.465, -6.363, 21.563], [4.943, -5.66, 21.563], [7.421, -4.956, 21.563], [2.465, -9.178, 21.563], [4.943, -8.475, 21.563], [7.421, -7.771, 21.563]]}, "structure_relaxed_by_DFT": {"cell_angstrom": [[0.0, -5.63, 0.0], [9.913, 0.0, 0.0], [0.0, 0.0, 27.063]], "elements": ["Mo", "Mo", "N", "N", "N", "N", "Mo", "Mo", "Mo", "N", "N", "N", "Mo", "Mo", "N", "Mo", "Mo", "Mo", "N", "N", "N", "N", "Mo", "Mo", "N", "N", "N", "Mo", "Mo", "Mo", "Mo", "N", "Mo", "Mo", "N", "N", "N", "N", "Mo", "Mo", "N", "N", "Mo", "N", "Mo", "Mo", "Mo", "N", "Mo", "Mo", "Mo", "Mo", "Mo", "Mo", "Mo", "Mo", "Mo", "Mo", "Mo", "Mo", "Mo", "Mo", "Mo", "Mo", "Mo", "Mo", "Mo", "Mo", "Mo", "Mo", "Mo", "Mo", "Mo", "Mo", "Mo", "Mo", "Mo", "Mo", "Mo", "Mo"], "positions_angstrom": [[2.422, -2.939, 12.517], [7.368, -0.12, 12.362], [5.836, -1.43, 12.591], [4.043, -4.209, 12.58], [7.988, -4.399, 13.666], [1.896, -1.329, 13.686], [2.565, -0.01, 12.384], [7.399, -2.804, 12.518], [5.074, -2.803, 11.147], [3.297, -1.549, 11.139], [6.614, -4.281, 11.129], [0.882, -4.379, 12.588], [0.014, -0.001, 11.183], [9.89, -2.774, 11.18], [9.022, -1.334, 12.602], [4.856, -5.616, 11.122], [7.335, -2.786, 9.77], [2.571, -5.618, 9.721], [0.777, -1.369, 9.761], [9.14, -4.17, 9.779], [4.116, -4.167, 9.742], [5.785, -1.357, 9.734], [7.503, -5.621, 9.601], [2.41, -2.806, 9.601], [8.261, -1.539, 8.288], [1.652, -4.354, 8.288], [6.608, -4.176, 8.288], [0.136, -2.806, 8.288], [4.957, -0.02, 8.288], [4.957, -2.835, 8.288], [9.777, -5.621, 8.288], [3.305, -1.361, 8.288], [2.448, -2.816, 6.882], [7.464, -0.001, 6.88], [5.84, -1.372, 6.889], [4.072, -4.188, 6.888], [9.051, -4.133, 6.86], [0.861, -1.318, 6.861], [2.514, -5.617, 6.649], [7.398, -2.8, 6.65], [3.426, -1.473, 5.532], [1.543, -4.289, 5.5], [5.072, -2.859, 5.676], [6.487, -4.289, 5.532], [9.75, -0.094, 5.665], [0.164, -2.909, 5.664], [4.842, -0.044, 5.676], [8.369, -1.473, 5.5], [1.219, -5.174, 14.716], [1.146, -8.164, 15.046], [3.583, -7.201, 14.918], [6.048, -6.896, 14.662], [8.663, -6.215, 14.691], [3.83, -4.461, 14.651], [6.3, -9.798, 14.916], [8.732, -8.861, 15.068], [-0.021, -4.343, 17.129], [-0.017, -7.032, 17.126], [2.468, -6.348, 17.09], [4.936, -5.686, 17.084], [7.407, -5.03, 17.095], [2.464, -9.199, 17.061], [4.94, -8.503, 17.051], [7.414, -7.805, 17.067], [1.221, -5.336, 19.322], [1.221, -8.151, 19.322], [3.7, -7.447, 19.322], [6.178, -6.743, 19.322], [8.656, -6.04, 19.322], [3.7, -4.632, 19.322], [6.178, -9.558, 19.322], [8.656, -8.854, 19.322], [-0.018, -4.28, 21.545], [-0.018, -7.095, 21.545], [2.46, -6.391, 21.545], [4.939, -5.688, 21.545], [7.417, -4.984, 21.545], [2.46, -9.206, 21.545], [4.939, -8.503, 21.545], [7.417, -7.799, 21.545]]}, "run_times": ["search of a film's placings with PET-MAD (80 atoms): 58 s on 16 vCPUs (Intel Xeon).", "r²SCAN+rVV10 relaxation of a slab, 5 runs (32 to 80 atoms): 38 to 217 s each on 16 vCPUs (AMD EPYC)."]}